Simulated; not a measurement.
{"formula": "BaYCuTe2Se", "space_group": "Cmcm", "property": "electric field gradients and quadrupole couplings", "method": {"name": "r²SCAN+rVV10", "program": "dft", "known_error": "In our tests on 74 crystals, 83 quadrupole couplings of various elements lay typically 10% from the measured ones, and within 25% four times in five, though small ones can be far off."}, "notes": ["The gradients are for atoms at rest. Vzz is the tensor's principal value of largest size. A coupling is the size of eQVzz/h, for the isotope's tabulated quadrupole moment Q (Stone, IAEA, INDC(NDS)-0833, 2021).", "Spin–orbit coupling is left out, which can move the gradients at and beside Te. In our tests it moved some heavy elements' by next to nothing, and Bi's in Bi₂Se₃ by over half.", "The remaining notes are on the crystal's structure and ground state.", "r²SCAN+rVV10 puts Cu's and Ag's filled d levels too high, so such a compound's gap is typically 0.6 to 1.1 eV too narrow, and can close.", "With spin–orbit coupling a gap in r²SCAN+rVV10 is usually too narrow, so it needn't be nearer the real one than the gap without."], "caution": "Some of these results are doubtful; see the notes after them.", "values": {"sites": {"Ba": {"Vzz_1e21_V_per_m2": -0.48, "asymmetry": 0.97, "isotope": "137Ba", "quadrupole_coupling_size_MHz": 2.72, "highest_NQR_line_MHz": 1.56}, "Y": {"Vzz_1e21_V_per_m2": -1.07, "asymmetry": 0.24}, "Cu": {"Vzz_1e21_V_per_m2": 0.38, "asymmetry": 0.81, "Vzz_axis": "along b", "isotope": "63Cu", "quadrupole_coupling_size_MHz": 2.01, "highest_NQR_line_MHz": 1.11}, "Te": {"Vzz_1e21_V_per_m2": 11.2, "asymmetry": 0.15}, "Se": {"Vzz_1e21_V_per_m2": 10.1, "asymmetry": 0.58}}}, "structure": {"cell": {"a": 4.327, "b": 14.663, "c": 10.849}, "sites": [["Ba", "4c", 0, 0.2693, 0.25], ["Y", "4a", 0, 0, 0], ["Cu", "4c", 0, 0.5293, 0.25], ["Te", "8f", 0, 0.3595, 0.5609], ["Se", "4c", 0, 0.9383, 0.25]], "relaxed_in": "r²SCAN+rVV10", "starting_structure": "a calculated one from the Open Quantum Materials Database"}, "ground_state": {"method": "r²SCAN+rVV10", "program": "dft", "energy_above_hull_meV_per_atom": 0, "magnetic_order": "none"}, "notes_on_the_results": {"notes": ["By Löwdin's projections, Cu's d orbitals hold 9.82 electrons, and dxy + dx²−y² − (dxz + dyz)/2 − dz² is −0.01, with z along the axis of Vzz. These counts move charge from anions to cations, so they compare only between sites with like neighbours, and to about 0.03 electron. A positive imbalance makes Vzz more positive, but uneven p orbitals, which aren't counted, often outweigh it.", "Where the asymmetry is near 1, Vzz's sign and axis say little."]}, "run_times": {"this_property": ["r²SCAN+rVV10 single point with electric field gradients (12 atoms, 120 k-points): 31 s on 4 vCPUs (AMD EPYC).", "r²SCAN+rVV10 single point (12 atoms, 120 k-points): 46 s on 4 vCPUs (AMD EPYC).", "Together these used 5.1 vCPU-minutes."]}}